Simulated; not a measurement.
{"formula": "Li2ZnSnSe4", "space_group": "Pc", "property": "dielectric response", "method": {"name": "r²SCAN perturbation theory, at 0 K", "program": "dft", "known_error": "In our tests against measurements, in r²SCAN, electronic permittivities of main-group and closed-shell compounds were typically 4% too high (65 crystals), and static ones under 20 were 4% off (85, mostly measured at room temperature)."}, "notes": ["The indices and the reflectance, at normal incidence, hold well below the gap and above the vibrations, and the polarisability is by Clausius and Mossotti's relation. A single permittivity is a mean over directions, and the single index and the reflectance follow from the mean electronic permittivity. The principal indices are listed lowest first, and the birefringence is their spread.", "Tensors have x along a and y in the plane of a and b, and a Born tensor is that of the atom at its site's listed position, with a row for each direction of the field. An element's sites are numbered in the structure's order.", "The listed frequencies are harmonic, at Γ and transverse, with each degenerate set given once. Stability away from Γ wasn't calculated.", "The static permittivity is for a cell that keeps its shape, so it leaves out any part from a piezoelectric strain.", "The values leave out spin–orbit coupling.", "The remaining notes are on the crystal's structure and ground state.", "The gap in r²SCAN is typically 20 to 30% too narrow, by our tests."], "caution": "Some of these results are doubtful; see the notes after them.", "structure": {"cell": {"a": 6.732, "b": 7.068, "c": 10.738, "beta": 128.78}, "sites": [["Li", "2a", 0, 0.1598, 0], ["Li", "2a", 0.2534, 0.335, 0.755], ["Zn", "2a", 0.7475, 0.3249, 0.2509], ["Sn", "2a", 0.4995, 0.1729, 0.5028], ["Se", "2a", 0.1166, 0.1822, 0.4982], ["Se", "2a", 0.382, 0.3277, 0.2515], ["Se", "2a", 0.6275, 0.1673, 0.0086], ["Se", "2a", 0.8689, 0.3455, 0.7507]], "relaxed_in": "r²SCAN", "starting_structure": "a measured one from the Crystallography Open Database"}, "values": {"static_permittivity": 8.03, "electronic_permittivity": 5.39, "ionic_permittivity": 2.64, "refractive_index": 2.32, "principal_refractive_indices": [2.282, 2.341, 2.342], "birefringence": 0.06, "reflectance_below_the_gap": 0.158, "electronic_polarisability_Å3_per_formula_unit": 28.2, "static_permittivity_tensor": [[8.29, 0, -0.04], [0, 8.26, 0], [-0.04, 0, 7.54]], "electronic_permittivity_tensor": [[5.48, 0, 0], [0, 5.48, 0], [0, 0, 5.21]], "born_charges_e": [{"site": "Li1", "mean": 1.04, "tensor": [[1.05, -0.2, 0.08], [0.12, 0.93, -0.13], [-0.07, 0.03, 1.15]]}, {"site": "Li2", "mean": 1.02, "tensor": [[1.04, 0, -0.21], [-0.01, 1.0, -0.26], [0.21, 0.11, 1.02]]}, {"site": "Zn", "mean": 2.06, "tensor": [[2.12, -0.2, 0.4], [0.11, 2.15, 0.49], [-0.47, -0.26, 1.92]]}, {"site": "Sn", "mean": 2.87, "tensor": [[3.04, 0.19, -0.41], [-0.16, 2.82, 0.47], [0.43, -0.25, 2.74]]}, {"site": "Se1", "mean": -1.73, "tensor": [[-2.11, 0.08, -0.2], [0.11, -1.42, 0.03], [-0.3, 0.2, -1.65]]}, {"site": "Se2", "mean": -1.73, "tensor": [[-2.01, -0.09, 0.36], [-0.1, -1.37, 0.01], [0.28, 0.29, -1.82]]}, {"site": "Se3", "mean": -1.75, "tensor": [[-1.56, 0.03, 0.09], [-0.13, -2.11, -0.18], [0.08, -0.32, -1.58]]}, {"site": "Se4", "mean": -1.78, "tensor": [[-1.57, 0.05, -0.11], [0.02, -2.01, -0.24], [-0.17, -0.33, -1.78]]}], "infrared_active_frequencies_cm-1": [46, 50, 50, 63, 68, 73, 76, 79, 80, 89, 92, 96, 96, 97, 108, 115, 117, 154, 156, 179, 191, 195, 197, 197, 204, 206, 211, 229, 232, 235, 235, 235, 241, 300, 303, 312, 314, 315, 325, 325, 329, 337, 338, 342, 350], "permittivity_that_each_adds": [0.0, 0.0, 0.0, 0.0, 0.01, 0.01, 0.0, 0.01, 0.07, 0.14, 0.05, 0.02, 0.07, 0.09, 0.0, 0.02, 0.0, 0.0, 0.0, 0.03, 0.04, 0.19, 0.04, 0.21, 0.0, 0.2, 0.0, 0.13, 0.05, 0.18, 0.13, 0.0, 0.04, 0.15, 0.0, 0.0, 0.19, 0.13, 0.06, 0.14, 0.04, 0.05, 0.01, 0.11, 0.01], "other_optical_frequencies_cm-1": [], "highest_polar_longitudinal_frequency_cm-1": 362}, "ground_state": {"method": "r²SCAN", "program": "dft", "energy_above_hull_meV_per_atom": 0, "magnetic_order": "none"}, "notes_on_the_results": {"notes": ["The k-mesh may be coarse for the vibrations. It wasn't refined further, since a small error in their forces would change the static permittivity by under 4%.", "Of the 2.64 that the ions add to the mean permittivity, 0.21 comes from the vibration at 197 cm⁻¹ (kinetic energy 57% Se and 42% Zn). The lowest vibration that adds 0.1 or more is at 89 cm⁻¹ (67% Se, 15% Zn and 14% Sn), and adds 0.14. The polar vibrations' mean frequency, weighted by what each adds and taken over inverse squares, is 168 cm⁻¹. That leaves out those under 80 cm⁻¹, which together add only 0.03.", "The lowest optical vibration's kinetic energy is 61% Se and 30% Sn, and the highest one's 95% Li."]}, "run_times": {"this_property": ["r²SCAN DFPT Γ-point phonons, permittivity and Born charges with their ground state (16 atoms, 36 k-points, further k-points of its own for the field's response): 2.0 min on 16 vCPUs (AMD EPYC)."]}}